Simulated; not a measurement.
{"formula": "CsAg2YCl6", "space_group": "R3", "property": "spin–orbit splittings at the band edges", "method": {"name": "r²SCAN with spin–orbit coupling", "program": "dft", "known_error": "In our tests on 11 semiconductors with no atom heavier than tellurium, r²SCAN's split-off energies were typically 5% under the measured ones (in Carrier and Wei, arXiv:cond-mat/0403409), while its gaps are usually too narrow, and its spin splittings have had only one test against measurement (Sakano et al., arXiv:1205.3005)."}, "notes": ["The bands, and so the gap, were made self-consistent with spin–orbit coupling, with no atom moved.", "Coordinates of k are in the reciprocal axes of the conventional cell.", "The remaining notes are on the crystal's structure and ground state.", "r²SCAN+rVV10 puts Cu's and Ag's filled d levels too high, so such a compound's gap is typically 1 to 2 eV too narrow, and can close."], "values": {"r²SCAN_gap_without_the_coupling_eV": 2.95, "r²SCAN_gap_with_the_coupling_eV": 2.9, "valence_top_at": "near k = (0, 0, 0.5)", "conduction_bottom_at": "Γ", "valence_spin_splitting_meV": 53, "conduction_spin_splitting_meV": 0, "conduction_spin_splitting_coefficient_α_eV_Å": "under 0.05"}, "structure": {"cell": {"a": 7.016, "c": 19.463}, "sites": [["Cs", "3a", 0, 0, 0], ["Ag", "3a", 0, 0, 0.2057], ["Ag", "3a", 0, 0, 0.7327], ["Y", "3a", 0, 0, 0.5423], ["Cl", "9b", 0.0022, 0.3474, 0.1386], ["Cl", "9b", 0.136, 0.796, 0.2978]], "relaxed_in": "r²SCAN+rVV10", "starting_structure": "a calculated one from the Alexandria database"}, "ground_state": {"method": "r²SCAN+rVV10", "program": "dft", "energy_above_hull_meV_per_atom": 58, "magnetic_order": "none"}, "notes_on_the_results": {"notes": ["Without the coupling, neither edge is a threefold level that lies clear of the other bands, so no split-off energy is given.", "Spins at the valence edge: the band's two branches lie 53 meV apart. The edge lies 0.161 Å⁻¹ from Γ, where time reversal makes them meet, and 97 meV higher than the band there. That is more than the splitting, so the edge has been moved by something else, and no linear coefficient describes it.", "Spins at the conduction edge: the band's two branches lie within 1 meV of each other. Near Γ they have no splitting that is linear in k, or one with a coefficient under 0.05 eV Å. The fit gives about 0.009, which is too small to be resolved here."]}, "run_times": {"this_property": ["r²SCAN single point, 2 runs (10 atoms): 11 s (50 k-points) and 30 s (162 k-points) on 4 vCPUs (Intel Xeon).", "r²SCAN single point with band energies, 3 runs (10 atoms, 50 k-points): from 14 s (bands at 7 k-points) to 38 s (bands at 41 k-points) on 4 vCPUs (Intel Xeon), summing to 70 s.", "r²SCAN+SOC single point with band energies (10 atoms, 50 k-points, with a search for the band edges over many further k-points): 78 s on 16 vCPUs (Intel Xeon).", "Together these used 28 vCPU-minutes."]}}